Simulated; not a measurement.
{"formula": "RbAg2F5", "space_group": "C2/c", "property": "refractive index and optical absorption", "method": {"name": "r²SCAN by independent particles, moved to HSE06's gap, without excitons, local fields, phonons or spin–orbit coupling", "program": "dft", "known_error": "We have no test on magnets, and in our tests on 54 other crystals with direct gaps over 1.2 eV, it missed the refractive index measured below the gap by 3% on average."}, "notes": ["The onsets share the error of HSE06's gap. We have no test on such magnets, and in our tests on 44 magnetic insulators of 3d metals HSE06 missed the measured gap by 0.7 eV on average.", "Coordinates of k are in the reciprocal axes of the conventional cell.", "The remaining notes are on the crystal's structure and ground state.", "r²SCAN can choose the wrong magnetic order, or give one to a crystal that really has none."], "caution": "Some of these results are doubtful; see the notes after them.", "structure": {"cell": {"a": 9.537, "b": 11.48, "c": 6.456, "beta": 126.37}, "sites": [["Rb", "4e", 0, 0.3387, 0.25], ["Ag", "4a", 0, 0, 0], ["Ag", "4c", 0.25, 0.25, 0], ["F", "4e", 0, 0.6777, 0.25], ["F", "8f", 0.163, 0.1316, 0.2305], ["F", "8f", 0.1923, 0.1205, 0.734]], "relaxed_in": "r²SCAN", "starting_structure": "a calculated one, made by putting other elements into a structure from the Materials Project or the Crystallography Open Database and relaxing it with the learned potential PET-OMat"}, "values": {"refractive_index_at_long_wavelengths": 1.96, "electronic_permittivity": 3.82, "refractive_index_at_589_nm": 2.35, "refractive_index_at_589_nm_by_polarisation": {"at 24° from a": 1.7, "along b": 2.61, "at 60° from c": 2.63}, "birefringence_at_long_wavelengths": 0.54, "birefringence_at_589_nm": 0.93, "abbe_number": null, "onset_of_direct_absorption_at_1_per_μm_eV": 2.54, "onset_above_band_gap_eV": 0.0, "onset_of_direct_absorption_at_10_per_μm_eV": 2.54, "direct_absorption_at_589_nm_per_μm": 0, "efficiency_of_an_ideal_solar_cell_0.5_μm_thick_by_direct_absorption_percent": 11.8}, "ground_state": {"method": "r²SCAN", "program": "dft", "energy_above_hull_meV_per_atom": 41, "magnetic_order": "antiferromagnetic"}, "notes_on_the_results": {"notes": ["Every transition is moved up by 1.77 eV, which makes the least direct gap 2.54 eV, as in HSE06. That is also its band gap.", "The transition across r²SCAN's least direct gap, at the zone-boundary point k = (0, 0, 0.5), is weak: its Kane energy 2|p|²/m is 0.38 eV, as a mean over polarisations. No transition at that point up to 3.0 eV higher has a mean Kane energy of 1 eV. But absorption is strong just above that gap, so the transition across the least direct gap doesn't describe the edge.", "Some polarisation reaches 1 per μm at 2.54 eV, and at 2.64 eV all of them do, a spread of 0.10 eV. The first polarisation lies along b and the last at 9° from a, 90° apart.", "Up to 10 eV, the mean ε₂, smoothed by 0.1 eV, has 5 peaks, of which the lowest in energy and the most prominent are 8.6 at 2.7 eV, 1.4 at 4.7 eV, 2.3 at 5.6 eV and 1.4 at 9.5 eV.", "The mean index rises by 1.5285 from 656 to 486 nm, for an Abbe number of 0.9, which doesn't count, since the crystal absorbs at or near those wavelengths.", "Sunlight (AM1.5G) offers 5.7 mA/cm² above the band gap of 2.54 eV, of which a film 500 nm thick on a mirror, with no reflection at its front, absorbs 5.7. With only the radiative loss of a perfect absorber with that gap, a film's efficiency would be 11.8%. That is as uncertain as the absorption near the edge.", "The shift exceeds the gap that it corrects, so the strength of the absorption near the edge is uncertain. Where that absorption is strong, the index is uncertain too, even at long wavelengths. In a magnet one shift for all transitions is crude, and those within an ion's own shell, which colour many such crystals, are missing.", "The remaining notes are on the crystal's structure and ground state.", "The crystal's relaxation moved far from the starting structure.", "The crystal's relaxation began in space group Imma with 16 atoms in the primitive cell, and didn't keep that symmetry.", "Against the structure on which the magnetic orders were first compared, the lowest one's relaxation strains the crystal by up to 5.5% and shifts atoms by up to 0.38 Å.", "Without a U, the gap in r²SCAN of a compound with moments on an open d shell can be several times too narrow."]}, "run_times": {"this_property": ["HSE06 single point with band energies (16 atoms, 32 k-points, bands at 4 k-points, spin-polarised): 78 s on 16 vCPUs (Intel Xeon).", "r²SCAN single point with independent-particle optics (16 atoms, 150 k-points, 139 bands, k·p interpolation between the k-points, spin-polarised): 3.0 min on 16 vCPUs (Intel Xeon).", "r²SCAN single point with independent-particle optics (16 atoms, 150 k-points, 1 k-point for the optics, 23 empty bands, spin-polarised): 1.7 min on 16 vCPUs (Intel Xeon).", "Together these used 96 vCPU-minutes."]}}